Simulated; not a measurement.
{"formula": "SbPO4", "space_group": "P2_1/m", "property": "band gap", "method": {"name": "HSE06, without phonons or spin–orbit coupling, but for the values that name the coupling", "program": "dft"}, "notes": ["HSE06's band edges were sought on its k-mesh, at points where the ground state's bands lie at or near their edges, and where its own levels pointed to a narrower gap. So a place that symmetry doesn't fix is usually taken from those bands, and is only rough.", "The change that spin–orbit coupling makes to the gap is from HSE06 made self-consistent with it.", "Coordinates of k are in the reciprocal axes of the conventional cell."], "values": {"band_gap_eV": 5.46, "gap_type": "indirect", "valence_top_at": "near k = (0.03, 0.46, −0.5)", "conduction_bottom_at": "zone-boundary point k = (0.5, 0, 0)", "least_direct_gap_eV": 5.83, "least_direct_gap_at": "near k = (0, 0.25, 0.5)", "band_gap_with_spin_orbit_eV": 5.42, "least_direct_gap_with_spin_orbit_eV": 5.76}, "structure": {"cell": {"a": 4.728, "b": 6.761, "c": 5.069, "beta": 94.91}, "sites": [["Sb", "2e", 0.2044, 0.25, 0.1733], ["P", "2e", 0.7227, 0.25, 0.6083], ["O", "2e", 0.3948, 0.25, 0.5523], ["O", "2e", 0.8277, 0.25, 0.3251], ["O", "4f", 0.1758, 0.5698, 0.2301]], "relaxed_in": "r²SCAN+rVV10", "starting_structure": "a calculated one from the Materials Project"}, "ground_state": {"method": "r²SCAN+rVV10", "program": "dft", "energy_above_hull_meV_per_atom": 0, "band_gap_eV": 4.6, "band_gap_with_spin_orbit_eV": 4.57, "magnetic_order": "none"}, "notes_on_the_results": {"on_the_method": {"known_error": "In our tests on crystals other than halides to which it gave 4 to 6 eV, HSE06 missed 14 measured band gaps by 0.4 eV on average, nearly always too narrow, and 28 edges of absorption by as much, either way."}}, "run_times": {"this_property": ["HSE06 single point with band energies, 2 runs (12 atoms): 18 s (24 k-points, bands at 4 k-points) and 26 s (45 k-points, bands at 6 k-points) on 16 vCPUs (AMD EPYC).", "HSE06+SOC single point with band energies (12 atoms, 24 k-points, bands at 4 k-points): 1.8 min on 16 vCPUs (AMD EPYC).", "Together these used 40 vCPU-minutes."]}}